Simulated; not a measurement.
{"material": "amorphous Si₉₀B₁₀ oxynitride with 90% N", "nominal_atomic_percent": {"B": 4.26, "N": 51.62, "O": 5.74, "Si": 38.38}, "how_its_cells_were_made": "The learned potential PET-MAD-S 1.6 cooled 6 melts of about 101 atoms (starting temperature 3900 to 4300 K) at 110 to 120 K/ps, with its pressure corrected to DFT's, to 45% of their starting temperature, and then to 300 K in a few ps. VASP, in r²SCAN+rVV10 without spin, then relaxed each glass's atoms and volume at 0 K. Springs kept the hot anions from pairing. So fast a quench leaves more disorder than a real glass has, and the composition may really crystallise or unmix.", "caution": "Some of these results are doubtful; see the notes after them.", "cells": 6, "density": {"method": "The volume that VASP's r²SCAN+rVV10 gave after the learned potential's quench.", "known_error": "It was 4% from the measured density (root mean square) in 45 oxide glasses and dense films.", "g_per_cm3": 2.91}, "thermal_conductivity": {"method": "Calculated by the harmonic theory of Allen and Feldman, in r²SCAN+rVV10 without spin, by our plane-wave PAW DFT code. That relaxed each cell's atoms again at its volume, to 0.003 eV/Å, and found its force constants by perturbation theory, at 500 eV and Γ. They were interpolated to 4×4×4 wavevectors, with the long-ranged forces of the Born charges. A mode's diffusivity sums its couplings to the others by the heat flux, and we gave that sum's delta function a Gaussian's standard deviation of 1.9 to 2 meV, which is four spacings of the lower half of the modes. The modes have Bose–Einstein statistics, and the structure is frozen at every temperature. Anharmonicity, the long free paths of sound waves, any electrons' heat and a film's interfaces are left out.", "known_error": "It usually reads low, and it failed its check on films. For about 55 bulk oxide glasses at room temperature, it gave a median 0.8 of the measured value, and 0.65 to 1.1 for eight in ten. About a quarter of those were measured as diffusivities, which we multiplied by our own heat capacities. For 19 oxide and nitride films the median was 0.8 too, but that range was 0.5 to 1.6, and it predicted the changes between one laboratory's films no better than assuming none. In–Zn and In–Ga–Zn oxides read 0.45 to 0.75, and no oxide of Hf or Zr could be checked. Other temperatures are nearly unchecked, and the cold values can be much lower still, as Si₃N₄'s was at 100 K.", "numerical_tests": "In tests on three to fourteen oxide cells each, other k-points, a higher cutoff or HSE06 moved the value at 300 K by under 2%. Twice the atoms moved Al₂O₃'s by 2%, and SiO₂'s by −1 ± 8%. VASP's force constants, with our own sum, agreed within 3% in two cells.", "cautions": ["Some of these results are doubtful; see the notes after them."], "at_300_k_w_per_m_k": 1.34, "its_standard_error_over_the_cells": 0.02, "by_cell_at_300_k_w_per_m_k": {"1": 1.36, "2": 1.4, "3": 1.36, "4": 1.36, "5": 1.28, "6": 1.31}, "thermal_diffusivity_at_300_k_mm2_per_s": 0.665, "by_temperature_w_per_m_k": {"100 K": 0.473, "150 K": 0.777, "200 K": 1.02, "250 K": 1.2, "300 K": 1.34, "400 K": 1.53, "500 K": 1.65, "600 K": 1.72}, "notes_on_the_results": {"cautions": ["In every cell, halving or doubling the Gaussian changes the value at 100 K by 17 to 21%."]}}, "minimum_thermal_conductivity": {"method": "Cahill and Pohl's formula, for comparison, with the speeds of sound from Voigt's averages of VASP's r²SCAN+rVV10 elastic constants. For those a learned potential proposed how the ions follow a strain.", "known_error": "For about 75 oxides and nitrides, the value at 300 K was a median 1.0 times the measured one, and 0.7 to 1.6 for eight in ten. Such cells' Young's moduli average about a fifth under the measured ones, so the speeds are probably a tenth low.", "longitudinal_and_transverse_speeds_km_per_s": [9.74, 5.64], "at_300_k_w_per_m_k": 1.6, "at_high_temperature_w_per_m_k": 2.4}, "thermodynamics": {"method": "Our harmonic sums over the same r²SCAN+rVV10 modes of our DFT code, at constant volume.", "known_error": "They weren't checked against measurements. They leave out anharmonicity, expansion, the glass transition and the configurational entropy.", "heat_capacity_j_per_g_k": {"100 K": 0.16, "150 K": 0.311, "200 K": 0.456, "250 K": 0.585, "300 K": 0.695, "400 K": 0.863, "500 K": 0.976, "600 K": 1.05}, "vibrational_entropy_at_300_k_j_per_k_and_mole_of_atoms": 9.8, "zero_point_energy_mev_per_atom": 114.0}, "vibrations": {"method": "Our sums over the same harmonic r²SCAN+rVV10 modes and Allen–Feldman diffusivities of our DFT code, with the cells pooled. A participation ratio is 1 where all atoms share a mode's energy equally.", "known_error": "They weren't checked against measurements. In four cells of various glasses, VASP's wavenumbers agreed within about 5 cm⁻¹ (root mean square). So small a cell describes the lowest band poorly, and overstates a localised mode's participation ratio.", "columns": ["per cent of the modes", "their mean diffusivity in mm²/s", "per cent of the conductivity at 300 K", "their mean participation ratio at Γ", "per cent of the infrared intensity at Γ, by the Born charges of every cell"], "by_wavenumber_per_cm": {"0 to 100": [0.7, 3.479, 7.0, 0.49, 0.0], "100 to 200": [6.7, 1.062, 18.8, 0.45, 0.4], "200 to 300": [10.9, 0.806, 21.6, 0.5, 1.0], "300 to 400": [12.8, 0.712, 20.2, 0.49, 2.4], "400 to 500": [11.9, 0.602, 13.9, 0.47, 5.3], "500 to 600": [8.7, 0.522, 7.3, 0.45, 5.6], "600 to 700": [9.5, 0.404, 5.1, 0.39, 8.1], "700 to 800": [8.9, 0.247, 2.3, 0.32, 14.1], "800 to 900": [8.9, 0.232, 1.7, 0.26, 22.9], "900 to 1000": [7.9, 0.238, 1.2, 0.21, 17.6], "1000 to 1100": [5.8, 0.242, 0.7, 0.17, 9.5], "1100 to 1200": [4.2, 0.184, 0.3, 0.1, 5.9], "1200 to 1300": [1.9, 0.108, 0.1, 0.05, 3.2], "1300 to 1400": [0.8, 0.053, 0.0, 0.03, 1.9], "1400 to 1500": [0.3, 0.054, 0.0, 0.03, 1.1], "1500 to 1600": [0.1, 0.002, 0.0, 0.04, 0.0], "1800 to 1900": [0.1, 0.045, 0.0, 0.02, 0.4], "1900 to 2000": [0.1, 0.032, 0.0, 0.02, 0.7]}}, "dielectric_response": {"method": "Perturbation theory in r²SCAN+rVV10 by our DFT code, on a shifted 2×2×2 mesh, with the ions' part from the harmonic modes at Γ. One soft mode can dominate that part in a cell, so these are medians over every cell.", "known_error": "These weren't themselves checked against measurements. In 356 oxide cells both constants were a median 2% above those of a method in VASP, whose static constant erred by about 25% against measured oxides. That one was 1.6 to 1.8 times too high for five of nine films with much La or Zr, and only 0.4 to 0.6 of the four highest measured constants, those of Nb₂O₅, SrTa₂O₆, LaLuO₃ and a bismuth borate.", "electronic_dielectric_constant": 3.91, "static_dielectric_constant": 7.75, "mean_born_charges_e": {"B": 1.98, "N": -2.39, "O": -2.02, "Si": 3.28}}, "notes_on_the_results": {"caution": ["In these cells, as last relaxed in r²SCAN+rVV10 by our DFT code, boron has only two neighbours within 2 Å at 3 of 26 sites. The learned potential's fast quench often leaves such atoms, which a real glass needn't have. In r²SCAN+rVV10, cells with them typically have a harmonic mode at 1,800 to 2,100 cm⁻¹, which cells without them lack."]}, "run_times": ["r²SCAN+rVV10 relaxation, perturbation theory with a field and Allen–Feldman sums in our DFT code, 6 runs (98 to 103 atoms): 311 to 392 s each on 16 vCPUs (AMD EPYC)."]}